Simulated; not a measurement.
{"formula": "Ba2AgIn", "space_group": "P4/mmm", "property": "relaxed structure and formation energy", "method": {"name": "r²SCAN", "program": "dft", "known_error": "On alloys and other crystals with few anions or none in our tests, it missed measured formation enthalpies by 0.05 eV per atom and volumes by 1.5% on average. Its competing phases and elements may have used any of our builds. Put on one zero, their energies agreed within 0.13 meV per atom in nine of ten, but about one magnetic run in fifty ended in another state."}, "notes": ["A learned potential took the relaxation's first steps, and DFT finished it. No distortion of lower symmetry was looked for, except any that an order of spins or orbitals brings, so the crystal may be unstable against one.", "The hull is built from a list of measured and predicted phases of these elements, in the same method. Most of those were relaxed by a learned potential and then loosely by DFT, which in a few left the potential's cell as it was.", "In our tests the cohesive energies of 22 transition metals missed by 0.4 eV per atom on average, and a compound carries its elements' errors in proportion.", "The states at the Fermi level are averaged over about 0.1 eV.", "The formation energy is relative to bcc Ba, fcc Ag and tetragonal In."], "caution": "Some of these results are doubtful; see the notes after them.", "structure": {"cell": {"a": 4.07, "c": 8.782}, "sites": [["Ba", "2g", 0, 0, 0.24], ["Ag", "1c", 0.5, 0.5, 0], ["In", "1d", 0.5, 0.5, 0.5]], "relaxed_in": "r²SCAN", "before_relaxation": {"source": "a calculated one from the Alexandria database", "space_group": "Pmmm", "cell": {"a": 4.055, "b": 4.186, "c": 8.75}, "sites": [["Ba", "2q", 0, 0, 0.2405], ["Ag", "1f", 0.5, 0.5, 0], ["In", "1h", 0.5, 0.5, 0.5]]}}, "values": {"formation_energy_eV_per_atom": -0.371, "energy_above_hull_meV_per_atom": 52, "cohesive_energy_eV_per_atom": 2.71, "band_gap_eV": 0.0, "states_at_fermi_level_per_eV_per_atom": 0.74, "unenhanced_sommerfeld_coefficient_mJ_per_K2_per_mol_of_atoms": 1.74, "density_g_per_cm3": 5.68, "volume_Å3_per_atom": 36.36, "magnetic_order": "none", "dimensions_of_bonding": 3, "is_polar": false, "nearest_neighbours_Å": {"Ba–Ag": 3.57, "Ba–In": 3.67}, "neighbours": {"Ba": "4 Ag at 3.57 Å, 4 In at 3.67 Å and 4 Ba at 4.07 Å", "Ag": "8 Ba at 3.57 Å", "In": "8 Ba at 3.67 Å"}, "lowest_mixture_of_other_formulas": [{"formula": "BaAg", "space_group": "Pnma", "share_of_atoms": 0.5, "formation_energy_eV_per_atom": -0.267, "structure_is_from": "the Materials Project"}, {"formula": "BaIn", "space_group": "Cmcm", "share_of_atoms": 0.5, "formation_energy_eV_per_atom": -0.579, "structure_is_from": "the Materials Project"}], "energy_above_that_mixture_meV_per_atom": 52}, "notes_on_the_results": {"notes": ["The crystal's relaxation began in space group Pmmm with 4 atoms in the primitive cell, and ended within 0.03 Å of the higher symmetry of space group P4/mmm.", "Another structure of this formula, one from Alexandria in space group P2_1/m, lies 20 meV per atom below the crystal. That structure has a formation energy of −0.392 eV per atom and 39.2 Å³ per atom, and is listed with 8 atoms in its primitive cell. On its own mesh of k-points, that structure's gap is zero in r²SCAN.", "No lower state came from starting with parallel or opposed spins."]}, "run_times": {"relaxation_and_ground_state": ["The learned potential PET-MAD, first guess at the structure, which DFT may not use (4 atoms): 9 s on 4 vCPUs (Intel Xeon).", "r²SCAN single point, 9 runs: from 5 s (4 atoms, 216 k-points, light settings) to 37 s (8 atoms, 108 k-points, spin-polarised, light settings) on 4 vCPUs (Intel Xeon), summing to 3.0 min.", "r²SCAN relaxation (4 atoms, 294 k-points, 7 steps): 39 s on 4 vCPUs (Intel Xeon).", "r²SCAN relaxation (4 atoms, 1,440 k-points, 5 steps): 25 s on 16 vCPUs (Intel Xeon).", "r²SCAN single point with band energies (4 atoms, 294 k-points, bands at 160 k-points): 14 s on 4 vCPUs (Intel Xeon).", "Together these used 23 vCPU-minutes."]}}